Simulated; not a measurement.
{"formula": "PbGaNbO5", "space_group": "C2/c", "property": "relaxed structure and formation energy", "method": {"name": "r²SCAN", "program": "dft", "known_error": "On oxides and halides in our tests, it missed measured formation enthalpies by 0.07 eV per atom and volumes by 1% on average. Its competing phases and elements may have used any of our builds. Put on one zero, their energies agreed within 0.13 meV per atom in nine of ten, but about one magnetic run in fifty ended in another state."}, "notes": ["A learned potential took the relaxation's first steps, and DFT finished it. No distortion of lower symmetry was looked for, except any that an order of spins or orbitals brings, so the crystal may be unstable against one.", "The values with spin–orbit coupling rest on a further run, with no atom moved. All the others leave it out. In our tests on four compounds of Pb, formation energies lay 0.12 eV per atom below measured enthalpies on average without the coupling, and 0.03 below with it.", "The hull is built from a list of measured and predicted phases of these elements, in the same method. Most of those were relaxed by a learned potential and then loosely by DFT, which in a few left the potential's cell as it was.", "In our tests the cohesive energies of 22 transition metals missed by 0.4 eV per atom on average, and a compound carries its elements' errors in proportion.", "Without spin–orbit coupling, which lowers free atoms of Tl, Pb, Bi and Po, the cohesive energy is too high.", "A label such as O1 counts that element's sites, in the structure's order.", "The formation energy is relative to fcc Pb, α-Ga, bcc Nb and O₂ molecules.", "Our list of phases has no other structure of this formula, so none was compared.", "The gap in r²SCAN is typically 20 to 30% too narrow, by our tests."], "values": {"formation_energy_eV_per_atom": -2.268, "energy_above_hull_meV_per_atom": 24, "cohesive_energy_eV_per_atom": 5.55, "band_gap_eV": 2.67, "gap_is_direct": true, "least_direct_gap_eV": 2.67, "density_g_per_cm3": 6.73, "volume_Å3_per_atom": 13.87, "magnetic_order": "none", "formation_energy_with_spin_orbit_eV_per_atom": -2.224, "band_gap_with_spin_orbit_eV": 2.63, "least_direct_gap_with_spin_orbit_eV": 2.63, "dimensions_of_bonding": 3, "is_polar": false, "nearest_neighbours_Å": {"Ga–O": 1.84, "Nb–O": 1.96, "Pb–O": 2.47}, "neighbours": {"Pb": "7 O at 2.47 to 2.71 Å", "Ga": "4 O (2 at 1.84 and 2 at 1.85 Å) [GaO₄ tetrahedron, angles 103 to 112°]", "Nb": "6 O (2 at 1.96, 2 at 1.97 and 2 at 2.02 Å) [NbO₆ octahedron]", "O1": "2 Nb at 1.96 Å (146° apart) and 1 Pb at 2.47 Å", "O2": "1 Ga at 1.85 Å, 1 Nb at 2.02 Å (Ga–O–Nb 128°) and 2 Pb at 2.58 and 2.71 Å", "O3": "1 Ga at 1.84 Å, 1 Nb at 1.97 Å (Ga–O–Nb 145°) and 1 Pb at 2.62 Å"}, "shortest_distances_of_other_pairs_Å": {"Pb–Ga": 3.33, "Ga–Nb": 3.47, "Pb–Nb": 3.57, "Nb–Nb": 3.76}, "lowest_mixture_of_other_formulas": [{"formula": "Pb3Nb4O13", "space_group": "Pmma", "share_of_atoms": 0.385, "formation_energy_eV_per_atom": -2.487, "structure_is_from": "the Materials Project"}, {"formula": "Ga2O3", "space_group": "C2/m", "share_of_atoms": 0.312, "formation_energy_eV_per_atom": -2.087, "structure_is_from": "the Materials Project"}, {"formula": "Pb14Nb10O39", "space_group": "Amm2", "share_of_atoms": 0.303, "formation_energy_eV_per_atom": -2.252, "structure_is_from": "the Materials Project"}], "energy_above_that_mixture_meV_per_atom": 24}, "structure": {"cell": {"a": 6.975, "b": 9.291, "c": 7.516, "beta": 114.36}, "sites": [["Pb", "4e", 0, 0.3269, 0.25], ["Ga", "4e", 0, 0.6855, 0.25], ["Nb", "4a", 0, 0, 0], ["O", "4e", 0, 0.0615, 0.25], ["O", "8f", 0.0953, 0.2008, 0.6015], ["O", "8f", 0.2044, 0.4377, 0.9115]], "relaxed_in": "r²SCAN", "before_relaxation": {"source": "a calculated one from the Alexandria database", "space_group": "C2/c", "cell": {"a": 7.1, "b": 9.401, "c": 7.644, "beta": 114.87}, "sites": [["Pb", "4e", 0, 0.3265, 0.25], ["Ga", "4e", 0, 0.6851, 0.25], ["Nb", "4a", 0, 0, 0], ["O", "4e", 0, 0.0606, 0.25], ["O", "8f", 0.0934, 0.2024, 0.6008], ["O", "8f", 0.2031, 0.4403, 0.9083]]}}, "notes_on_the_results": {"notes": ["Through its 7 O, Pb shares edges with 2 Pb, 1 Ga and 4 Nb, and corners with 4 Ga. Through its 4 O, Ga shares an edge with 1 Pb, and corners with 4 Pb and 4 Nb. Through its 6 O, Nb shares edges with 4 Pb, and corners with 4 Ga and 2 Nb (Nb–O–Nb 146°).", "No moments survive from a start with parallel spins.", "The band gap is direct, at Γ."]}, "run_times": {"relaxation_and_ground_state": ["The learned potential PET-MAD, first guess at the structure, which DFT may not use (16 atoms): 18 s on 4 vCPUs (AMD EPYC).", "r²SCAN single point, 2 runs (16 atoms): 6 s (30 k-points) and 18 s (45 k-points, spin-polarised) on 4 vCPUs (Intel Xeon).", "r²SCAN single point (16 atoms, 175 k-points): 14 s on 16 vCPUs (Intel Xeon).", "r²SCAN relaxation (16 atoms, 45 k-points, 5 steps): 13 s on 16 vCPUs (Intel Xeon).", "r²SCAN single point with band energies (16 atoms, 45 k-points, bands at 118 k-points): 12 s on 16 vCPUs (Intel Xeon).", "r²SCAN single point with band energies (16 atoms, 45 k-points, bands at 5 k-points): 14 s on 4 vCPUs (Intel Xeon).", "r²SCAN+SOC single point with band energies (16 atoms, 30 k-points, bands at 8 k-points): 13 s on 16 vCPUs (Intel Xeon).", "Together these used 18 vCPU-minutes."]}}